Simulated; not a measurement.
{"formula": "NaCuZrS3", "space_group": "Cmcm", "property": "point defect", "of": {"defect": "S vacancy", "site": ["S", "8f", 0, 0.3693, 0.5604]}, "method": {"name": "r²SCAN supercell at one k-point, searched from several starting structures in PBEsol, corrected for its size, and set against HSE06's band edges", "program": "VASP 6.6.1, with our DFT code for the band edges and the permittivity, and pydefect 0.10.1 for the correction", "known_error": "Seven anion vacancies' levels were 0.6 eV from measured ones on average; formation energies were 0.5 eV off for Schottky and Frenkel pairs, nearly all in halides, and a like calculation of neutral oxygen vacancies was 0.8 eV off."}, "notes": ["The remaining notes are on the crystal's structure and ground state.", "r²SCAN puts Cu's and Ag's filled d levels too high, so such a compound's gap is typically 0.6 to 1.1 eV too narrow, and can close."], "caution": "Some of these results are doubtful; see the notes after them.", "structure": {"cell": {"a": 3.704, "b": 12.969, "c": 9.782}, "sites": [["Na", "4c", 0, 0.2501, 0.25], ["Cu", "4c", 0, 0.5302, 0.25], ["Zr", "4a", 0, 0, 0], ["S", "4c", 0, 0.9229, 0.25], ["S", "8f", 0, 0.3693, 0.5604]], "relaxed_in": "r²SCAN", "starting_structure": "a calculated one from the Materials Project"}, "values": {"host_band_gap_eV": 1.4, "stable_charges": null, "transition_levels": [{"charges": "+2/+1", "above_valence_band_eV": null, "below_conduction_band_eV": null}, {"charges": "+1/0", "above_valence_band_eV": null, "below_conduction_band_eV": null}], "formation_energy_with_fermi_level_at_valence_band_top_eV": {"+2": 0.15, "+1": null, "0": 2.42}, "formation_energy_with_fermi_level_in_mid_gap_eV": null, "growth_for_these_energies": {"favours_the_defect": "most", "chemical_potentials_from_elements_at_0_K_eV": {"S": -1.12}, "in_equilibrium_with": ["elemental Cu", "solid Na₂Cu₂Zr₃S₈ (structure by analogy)", "solid Na₂ZrS₃ from the Materials Project"]}, "opposite_growth": {"chemical_potentials_from_elements_at_0_K_eV": {"S": -0.09}, "in_equilibrium_with": ["solid Na₂ZrS₃ from the Materials Project", "solid CuS from the Materials Project", "solid ZrS₃ from the Materials Project"], "adds_to_formation_energy_eV": 1.03}, "unpaired_electrons": {"+2": 0, "+1": 1, "0": 0}}, "ground_state": {"method": "r²SCAN", "program": "our DFT code", "energy_above_hull_meV_per_atom": 0, "magnetic_order": "none"}, "notes_on_the_results": {"notes": ["Charges from +2 to 0 were calculated, in a supercell of 60 atoms whose images lie 9.8 Å apart. There, at one mean-value k-point, away from Γ, VASP relaxed seven defect structures with PBEsol, and then, with r²SCAN, the best at each charge that the defect held. A relaxation stops, often at its first step in the second functional, once it is predicted to gain under 4 meV more in the first or 8 meV in the second, and that gain is counted. One that runs out of steps may have up to 50 meV left. The size correction (after Kumagai and Oba) uses a static permittivity of 10 to 69 by axis. Of two sites it is on the one that is lowest at a charge of +2, by 0.42 eV in PBEsol. Its other charges were started only there, and on another site its levels may differ.", "Aligned by the mean electrostatic potential, HSE06's valence-band top lies 0.52 eV below r²SCAN's, and its conduction-band bottom 0.09 eV above r²SCAN's, whose gap is 0.79 eV with the supercell's settings. Unless it is said below, a deep level stays put while those edges move, so its depth changes by that edge's shift.", "At a charge of +2, its nearest Cu (at first 2.27 Å away) moves about 0.5 Å outwards, and its 2 nearest Zr (at first 2.58 Å away) move about 0.4 Å outwards. At a charge of 0, its nearest Cu (at first 2.27 Å away) moves about 0.4 Å inwards, and its 2 nearest Zr (at first 2.58 Å away) move about 0.05 Å outwards. At a charge of +1 the defect has the localised electron. 29% of its orbital is on one Zr, with 48% in all on three more Zr, up to 6.6 Å away. The first Zr's 6 bonds to S, of 2.55 to 2.65 Å, lengthen by between 0.00 and 0.05 Å. Farther out, four Na at 4.11 to 5.55 Å move most, by 0.09 to 0.12 Å.", "The following capture's numbers are only for information, and aren't settled, since the energy of one of its two charges isn't. At a charge of +1 the defect can capture a hole from the valence-band top, which frees 1.04 eV. The atoms then move, by 2.0 amu^½ Å in mass-weighted distance, and give 0.27 eV to phonons, so the emission peaks at 0.77 eV. Of that relaxation, 0.17 eV is the correction for the cell's size, mostly for the ions' polarisation beyond it. The motion and its forces are only those within the cell. By the forces that set off that motion, the phonons' mean energy is 25 meV, and so the Huang–Rhys factor is 11. That makes the band 0.19 eV wide at half its height in the cold, and 0.29 eV at 300 K. The two states' parabolas cross 0.55 eV up, which is the classical barrier to capture without light. Any error in HSE06's gap passes into these energies.", "No run was made at a negative charge, since the search stops where PBEsol shows no level of the defect's own for more electrons, so such a state isn't ruled out.", "At a charge of +1 the electron is loosely trapped. In our tests such ones came out up to 1.1 eV deeper than in HSE06, so that charge's energy and levels aren't settled. That charge may be the lowest in mid-gap, so the energy there isn't settled.", "These numbers aren't settled, and are only for information. The charges that came out stable are +2, +1 and 0. With the Fermi level at the valence-band top, the formation energy came out at 1.19 eV at a charge of +1. A localised carrier's energy is from an orbital of the distorted cell without it, and moves with its band edge from r²SCAN to HSE06. Counted from the valence-band top, the runs put the level (+2/+1) at 1.04 eV and the level (+1/0) at 1.23 eV. In mid-gap the formation energy came out at 1.55 eV."]}, "run_times": {"this_property": ["Our DFT code, r²SCAN single point (12 atoms, 48 k-points): 5 s on 4 vCPUs (AMD EPYC).", "Our DFT code, HSE06 single point with band energies (12 atoms, 96 k-points, bands at 1 k-point): 95 s on 16 vCPUs (AMD EPYC).", "Our DFT code, r²SCAN single point with band energies (12 atoms, 96 k-points, bands at 4 k-points): 12 s on 4 vCPUs (AMD EPYC).", "Our DFT code, r²SCAN DFPT Γ-point phonons, permittivity and Born charges with their ground state (12 atoms, 120 k-points, 675-point k-mesh for the density and further k-points of its own for the field's response): 2.2 min on 16 vCPUs (AMD EPYC).", "pydefect, finite-size charge corrections, 10 runs: 2 to 12 s each on 4 vCPUs, summing to 38 s.", "Its runs, timed or not, include those on the perfect crystal, and any on an element, but not those behind its hull of competing phases."]}}